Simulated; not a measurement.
{"formula": "Zr4CN3", "space_group": "R-3m", "property": "orbital make-up of the electronic states", "method": {"name": "r²SCAN, with Löwdin's projections of the states", "program": "our DFT code", "known_error": "In our tests on 61 crystals, our DFT code and VASP agreed within 0.05 eV on a centre and 1 point on a share nine times in ten, but another choice of orbitals often changes a share by 10 to 60% of itself, and typically moves a centre by 0.1 eV, or by 0.3 for an early metal's d and 0.7 for a metal's p."}, "notes": ["Our DFT code projects the states on free atoms' orbitals, made orthogonal by Löwdin's method, and our own script averages over energy, so counts and shares are approximate.", "A shell's centre is the mean energy of the middle 80% of its filled states, over all its element's atoms, and its marks are the means around their 10% and 90% points. Its count includes its share of the bonds, so a formally empty shell has one too.", "What a shell has below the lowest energy that is counted, as in the 2s bands of N, O and F, is left out, so its count can be short.", "Energies are from the Fermi level, and states are counted down to −12 eV. A shell may have gaps between its marks, so its centre is a mean and needn't be a level. Weight in a distant band can pull a mark far out, and the centre too.", "Densities of states are of both spins, and are converged to about 5%, except beside narrow peaks and in dips. Those at the Fermi level are averaged over about 0.1 eV, so beside a steep edge they take in its tail.", "The rest of the states lies in shells that aren't named, such as most elements' outer s, or in no orbital, as between the atoms. Most metals' empty p shells aren't projected on, so their neighbours' counts and shares take in part of that weight."], "structure": {"cell": {"a": 3.267, "c": 32.015}, "sites": [["Zr", "6c", 0, 0, 0.1258], ["Zr", "6c", 0, 0, 0.3746], ["C", "3a", 0, 0, 0], ["N", "3b", 0, 0, 0.5], ["N", "6c", 0, 0, 0.2484]], "relaxed_in": "r²SCAN", "starting_structure": "a calculated one from the Materials Project"}, "values": {"filled_shells": {"Zr 4d": {"electrons_per_atom": 2.5, "centre_eV": -4.14, "lower_mark_eV": -7.1, "upper_mark_eV": -0.7}, "C 2p": {"electrons_per_atom": 3.3, "centre_eV": -3.44, "lower_mark_eV": -5.1, "upper_mark_eV": -2.1}, "N 2p": {"electrons_per_atom": 4.2, "centre_eV": -5.13, "lower_mark_eV": -6.5, "upper_mark_eV": -3.3}}, "states_at_the_fermi_level_per_eV_per_atom": 0.29, "mean_states_per_eV_per_atom_in_ranges_from_the_fermi_level": {"−1.5 to 0 eV": 0.2, "−0.3 to 0 eV": 0.28, "0 to 0.3 eV": 0.31, "0 to 1.5 eV": 0.36}, "shares_at_the_fermi_level_percent": {"Zr 4d": 78, "N 2p": 14, "C 2p": 4, "the rest": 3}, "states_at_the_fermi_level_per_eV_per_atom_of_its_element": {"Zr 4d": 0.46, "C 2p": 0.1, "N 2p": 0.11}}, "ground_state": {"method": "r²SCAN", "program": "our DFT code", "energy_above_hull_meV_per_atom": 14, "magnetic_order": "none"}, "notes_on_the_results": {"notes": ["Within 1.5 eV of the Fermi level the density of states, per eV and atom and averaged over about 0.1 eV, is highest (0.42) at the upper end of that range. Within 1.5 eV of the Fermi level it is lowest (0.11) at the lower end of that range."]}, "run_times": {"this_property": ["Our DFT code, r²SCAN single point with density of states (8 atoms, 13×13×13 k-mesh, 23×23×23 k-mesh for the density of states): 34 s on 16 vCPUs (AMD EPYC)."]}}